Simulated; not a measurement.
{"material": "amorphous Lu₀.₈Nb₀.₂O₁.₇ on Ge", "family": "amorphous insulators on silicon, germanium and other cubic channels", "design": {"channel": "Ge", "host": "Lu", "guest": "Nb", "share": 0.2, "nitrogen": 0}, "what": "one cell of amorphous Lu₀.₈Nb₀.₂O₁.₇", "formula": "Lu29Nb7O61", "method": "Quenched from the melt with the learned potential PET-MAD, which also gave the vibrations, and relaxed with its cell in r²SCAN (our DFT code). The gap with vibrations is from one snapshot, so its difference from the gap at rest is noisy. A gap is at Γ. It passes over one filled level for every 20 anions, and up to as many empty ones that are spread over fewer than ten atoms. The optical permittivity is from r²SCAN in VASP.", "check_against_measurements": {"summary": "This method failed its check, against internal photoemission from one group on 12 channels and photoemission from seven groups on silicon. Between channels, a change in the insulator's conduction edge over the channel's valence edge was 0.68 eV off (root mean square), where 0.5 was allowed and predicting no change gives 0.70. A change of insulator was 0.69 eV off for electrons, against 0.64, and 0.87 for holes, against 0.92. Without silica, both were about twice as far off as predicting no change. Against internal photoemission, the conduction edges of insulators other than silica lay 0.5 eV too low on silicon, on average, and 0.5 eV too high on germanium. Barriers for holes were 0.7 eV too high on average, and Al₂O₃'s and HfO₂'s on silicon 0.9 to 2.3 eV too high. Nine of the alloy channels weren't compared, SiGe among them. The channel's gap, which the barrier for electrons subtracts, is unchecked, as are the density, the permittivity and the bonds.", "properties": {}}, "caveats": ["By our own rule, a cell is partly crystallised if its cations' strongest Bragg peak is over half a perfect crystal's. Glassy ones have 0.15 to 0.4 of it, and some lie between.", "The hybrid's gaps of these glasses can miss those of real films by about 2 eV either way. Silica's is 9.9 eV against a measured 8.9 (Afanas'ev and Stesmans, 2000)."], "quench_ps": 14.1, "partly_crystallised": true, "density_g_cm3": 8.489, "optical_permittivity_zz": 3.95, "gap_ev": {"r2scan": 3.855, "hse06": 5.133, "dielectric_dependent_pbe0": 5.931, "dielectric_dependent_pbe0_with_vibrations": 5.508}, "cations": {"Lu": {"anions_around": 6.552, "median_bond_angstrom": 2.246}, "Nb": {"anions_around": 5.714, "median_bond_angstrom": 1.977}}, "largest_force_left_ev_angstrom": 0.024, "structure_from_learned_potential": {"lattice_angstrom": [[10.931, 0.0, 0.0], [0.0, 10.931, 0.0], [0.0, 0.0, 10.931]], "sites_fractional": [["O", 0.7735, 0.315, 0.0189], ["Lu", 0.4243, 0.1222, 0.1679], ["O", 0.7458, 0.3715, 0.7536], ["O", 0.2685, 0.3983, 0.6002], ["Lu", 0.388, 0.5588, 0.6817], ["Nb", 0.3114, 0.0011, 0.4356], ["O", 0.065, 0.3336, 0.0565], ["Lu", 0.9385, 0.6494, 0.425], ["O", 0.601, 0.7923, 0.0276], ["O", 0.6665, 0.8929, 0.7742], ["Lu", 0.6064, 0.3184, 0.917], ["O", 0.2445, 0.5134, 0.8475], ["O", 0.5993, 0.1278, 0.2831], ["O", 0.7672, 0.9744, 0.0297], ["O", 0.6272, 0.8046, 0.281], ["Lu", 0.5838, 0.6212, 0.9232], ["Lu", 0.7998, 0.7942, 0.6768], ["Lu", 0.9067, 0.3247, 0.4115], ["O", 0.4439, 0.3062, 0.2625], ["Lu", 0.5854, 0.646, 0.4375], ["O", 0.4238, 0.9464, 0.3117], ["O", 0.7779, 0.6047, 0.5514], ["Nb", 0.3933, 0.1098, 0.7043], ["Lu", 0.5835, 0.3472, 0.6324], ["O", 0.1821, 0.9668, 0.7406], ["O", 0.5358, 0.1909, 0.7484], ["O", 0.9925, 0.0998, 0.5137], ["O", 0.6163, 0.4706, 0.3032], ["O", 0.2525, 0.7898, 0.094], ["Nb", 0.9389, 0.9818, 0.955], ["Nb", 0.2464, 0.6285, 0.9881], ["O", 0.0821, 0.6173, 0.0623], ["Lu", 0.7563, 0.4601, 0.1567], ["O", 0.8996, 0.7925, 0.3025], ["O", 0.7525, 0.635, 0.7978], ["O", 0.5791, 0.4578, 0.0518], ["O", 0.4863, 0.2481, 0.487], ["O", 0.4543, 0.9937, 0.5496], ["O", 0.269, 0.1246, 0.3215], ["Nb", 0.9493, 0.9655, 0.4119], ["Lu", 0.4318, 0.4908, 0.1928], ["Lu", 0.509, 0.8362, 0.6692], ["Lu", 0.2954, 0.3084, 0.4297], ["O", 0.4315, 0.6568, 0.2979], ["O", 0.4149, 0.6374, 0.0403], ["O", 0.9316, 0.1317, 0.0698], ["Nb", 0.8361, 0.5087, 0.6958], ["O", 0.9417, 0.102, 0.825], ["Lu", 0.9353, 0.6657, 0.9202], ["Lu", 0.106, 0.1594, 0.1711], ["O", 0.1828, 0.7467, 0.8665], ["O", 0.0938, 0.2975, 0.7918], ["O", 0.97, 0.6481, 0.7001], ["O", 0.4602, 0.7006, 0.7963], ["O", 0.5118, 0.4476, 0.8009], ["O", 0.2701, 0.4751, 0.3346], ["O", 0.0802, 0.2955, 0.3185], ["Lu", 0.7657, 0.7972, 0.1424], ["Lu", 0.1072, 0.7946, 0.6837], ["O", 0.9437, 0.4773, 0.8409], ["O", 0.1028, 0.9904, 0.0153], ["O", 0.7997, 0.0187, 0.3593], ["Lu", 0.1064, 0.471, 0.2156], ["O", 0.6579, 0.8214, 0.5347], ["O", 0.2002, 0.6393, 0.607], ["O", 0.9409, 0.8203, 0.0499], ["O", 0.7171, 0.3117, 0.4923], ["Lu", 0.7465, 0.1478, 0.1337], ["Nb", 0.6022, 0.2945, 0.3564], ["O", 0.2722, 0.1897, 0.0736], ["O", 0.5168, 0.4987, 0.5443], ["O", 0.1077, 0.6597, 0.3214], ["O", 0.2679, 0.1323, 0.5655], ["O", 0.0559, 0.9842, 0.2777], ["Lu", 0.2629, 0.9261, 0.9272], ["O", 0.2104, 0.8714, 0.4612], ["Lu", 0.0936, 0.1296, 0.6907], ["O", 0.5763, 0.1549, 0.0254], ["Lu", 0.1156, 0.4739, 0.6932], ["O", 0.4197, 0.9626, 0.0491], ["O", 0.9538, 0.8388, 0.5387], ["O", 0.9357, 0.8553, 0.8192], ["O", 0.771, 0.2874, 0.2672], ["Lu", 0.0771, 0.8011, 0.1849], ["Lu", 0.4522, 0.7994, 0.161], ["Lu", 0.6123, 0.9551, 0.3984], ["Lu", 0.587, 0.9659, 0.935], ["O", 0.2926, 0.1779, 0.8155], ["Lu", 0.2277, 0.3273, 0.9434], ["O", 0.4291, 0.714, 0.5403], ["O", 0.7908, 0.6224, 0.055], ["O", 0.4254, 0.9684, 0.7989], ["O", 0.2655, 0.4689, 0.0833], ["Lu", 0.2766, 0.656, 0.4233], ["O", 0.955, 0.4316, 0.576], ["Lu", 0.9375, 0.2875, 0.9174], ["O", 0.9098, 0.4944, 0.3029]]}, "structure_after_r2scan": {"lattice_angstrom": [[11.23, -0.077, -0.217], [-0.077, 10.901, -0.137], [-0.217, -0.137, 10.712]], "sites_fractional": [["O", 0.7873, 0.3111, 0.0206], ["Lu", 0.4293, 0.1227, 0.1693], ["O", 0.7698, 0.3695, 0.7637], ["O", 0.2674, 0.4449, 0.5702], ["Lu", 0.3951, 0.5422, 0.7072], ["Nb", 0.3098, 0.9966, 0.4274], ["O", 0.0637, 0.3224, 0.0404], ["Lu", 0.9744, 0.6299, 0.439], ["O", 0.6029, 0.8016, 0.0394], ["O", 0.6521, 0.8984, 0.7781], ["Lu", 0.6182, 0.3127, 0.9221], ["O", 0.2473, 0.5113, 0.8334], ["O", 0.602, 0.1379, 0.2977], ["O", 0.7671, 0.9757, 0.0273], ["O", 0.6256, 0.7955, 0.2926], ["Lu", 0.595, 0.6286, 0.934], ["Lu", 0.7954, 0.8296, 0.6865], ["Lu", 0.9153, 0.3184, 0.4092], ["O", 0.4542, 0.3074, 0.2605], ["Lu", 0.5824, 0.6392, 0.4319], ["O", 0.4351, 0.9572, 0.3007], ["O", 0.6979, 0.5336, 0.5745], ["Nb", 0.4102, 0.1232, 0.6938], ["Lu", 0.6019, 0.3353, 0.6355], ["O", 0.1573, 0.9688, 0.7591], ["O", 0.5642, 0.1776, 0.7638], ["O", 0.9614, 0.1395, 0.4893], ["O", 0.6326, 0.4892, 0.2938], ["O", 0.2544, 0.7881, 0.0978], ["Nb", 0.9418, 0.9894, 0.9802], ["Nb", 0.2452, 0.6316, 0.987], ["O", 0.0871, 0.6169, 0.0557], ["Lu", 0.7671, 0.4657, 0.158], ["O", 0.9261, 0.8002, 0.3529], ["O", 0.7596, 0.6465, 0.8085], ["O", 0.5865, 0.461, 0.048], ["O", 0.4529, 0.2139, 0.5494], ["O", 0.4496, 0.9744, 0.5406], ["O", 0.2813, 0.1304, 0.3151], ["Nb", 0.9387, 0.9769, 0.4072], ["Lu", 0.4313, 0.4905, 0.1845], ["Lu", 0.5017, 0.828, 0.6715], ["Lu", 0.3215, 0.3148, 0.427], ["O", 0.4271, 0.6531, 0.3016], ["O", 0.4143, 0.6359, 0.038], ["O", 0.9345, 0.1152, 0.1096], ["Nb", 0.8229, 0.5258, 0.6909], ["O", 0.9374, 0.1022, 0.843], ["Lu", 0.9274, 0.6726, 0.9474], ["Lu", 0.1184, 0.159, 0.1735], ["O", 0.1926, 0.7449, 0.8585], ["O", 0.0863, 0.2892, 0.7638], ["O", 0.9058, 0.6793, 0.6277], ["O", 0.4652, 0.6981, 0.8067], ["O", 0.5341, 0.4457, 0.7897], ["O", 0.2774, 0.4632, 0.3131], ["O", 0.0811, 0.2984, 0.3144], ["Lu", 0.7639, 0.816, 0.1601], ["Lu", 0.0773, 0.8002, 0.7007], ["O", 0.9668, 0.5103, 0.8232], ["O", 0.1074, 0.99, 0.0318], ["O", 0.7924, 0.0, 0.3167], ["Lu", 0.1081, 0.4639, 0.2046], ["O", 0.6531, 0.8132, 0.5398], ["O", 0.1337, 0.6524, 0.5767], ["O", 0.9449, 0.83, 0.0868], ["O", 0.7136, 0.2747, 0.4939], ["Lu", 0.7491, 0.1439, 0.1495], ["Nb", 0.6111, 0.3165, 0.356], ["O", 0.276, 0.1839, 0.0601], ["O", 0.5107, 0.4167, 0.4727], ["O", 0.1169, 0.6423, 0.3118], ["O", 0.2435, 0.0934, 0.5633], ["O", 0.0657, 0.9956, 0.3024], ["Lu", 0.26, 0.9312, 0.9291], ["O", 0.2347, 0.8475, 0.4029], ["Lu", 0.0657, 0.1089, 0.6718], ["O", 0.582, 0.1573, 0.0372], ["Lu", 0.112, 0.4704, 0.6799], ["O", 0.4204, 0.9609, 0.0455], ["O", 0.9539, 0.9258, 0.5846], ["O", 0.9372, 0.842, 0.8414], ["O", 0.7689, 0.3011, 0.2704], ["Lu", 0.0993, 0.8081, 0.2124], ["Lu", 0.4522, 0.7999, 0.1649], ["Lu", 0.6067, 0.9591, 0.4013], ["Lu", 0.5788, 0.9748, 0.9372], ["O", 0.3241, 0.2232, 0.7902], ["Lu", 0.2233, 0.3201, 0.9323], ["O", 0.4345, 0.6672, 0.5568], ["O", 0.7858, 0.6368, 0.0683], ["O", 0.4132, 0.9717, 0.7898], ["O", 0.2648, 0.467, 0.0689], ["Lu", 0.2765, 0.627, 0.4323], ["O", 0.9445, 0.4509, 0.5625], ["Lu", 0.9312, 0.3063, 0.8896], ["O", 0.9213, 0.4933, 0.2937]]}, "run_times": ["r²SCAN and HSE06 on the channel's crystal in our DFT code (8 atoms): 44 s on 16 vCPUs (Intel Xeon).", "melt, quench and vibrations of the glass with PET-MAD, 6 runs (97 atoms): 1,329 to 2,010 s each on 4 vCPUs (AMD EPYC).", "r²SCAN relaxation of the glass in our DFT code, 6 runs (97 atoms): 273 to 739 s each on 16 vCPUs (AMD EPYC, Intel Xeon).", "levels of the glass in our DFT code, once with HSE06 and twice with dielectric-dependent PBE0, 6 runs (97 atoms): 426 to 584 s each on 16 vCPUs (AMD EPYC).", "melt and quench of the insulator on the channel with PET-MAD, 10 runs (223 atoms): 805 to 1,343 s each on 16 vCPUs (AMD EPYC).", "r²SCAN relaxation of the stack in our DFT code, 10 runs (223 atoms): 290 to 1,393 s each on 16 vCPUs (AMD EPYC, Intel Xeon)."]}